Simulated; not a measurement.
{"formula": "La4HfAs5", "space_group": "I4", "property": "plasma frequency and Fermi velocity", "method": {"name": "r²SCAN+rVV10", "program": "The DFT code and BoltzTraP2 26.3.1", "known_error": "In our tests on 28 metals, its plasma frequencies missed the measured ones by 13% in the median and were mostly too high, most of all in the magnets Fe and FeSn, at 1.7 and 2.6 times the measured."}, "notes": ["BoltzTraP2 interpolated the bands from 112 irreducible k-points. The sums over the Fermi surface are at 300 K, without spin–orbit coupling. The plasma frequency is Drude's, unscreened. All electrons are taken to have one mean free path λ, which isn't calculated. Correlations that make electrons heavier are left out."], "values": {"plasma_frequency_eV": 2.74, "rms_fermi_velocity_1e5_m_per_s": 5.82, "resistivity_times_mean_free_path_1e-16_ohm_m2": 38.6, "lowest_plasma_frequency_eV": 2.65, "highest_plasma_frequency_eV": 2.92, "resistivity_times_mean_free_path_along_best_axis_1e-16_ohm_m2": 34.2, "resistivity_times_mean_free_path_along_worst_axis_1e-16_ohm_m2": 41.2}, "structure": {"cell": {"a": 9.464, "c": 6.053}, "sites": [["La", "8c", 0.0954, 0.3004, 0], ["Hf", "2a", 0, 0, 0.4776], ["As", "2a", 0, 0, 0.0179], ["As", "8c", 0.094, 0.2789, 0.4993]], "relaxed_in": "r²SCAN+rVV10", "starting_structure": "a calculated one from the Alexandria database"}, "ground_state": {"method": "r²SCAN+rVV10", "program": "dft", "energy_above_hull_meV_per_atom": 60, "magnetic_order": "none"}, "notes_on_the_results": {"notes": ["The plasma frequency is 2.65 eV in the ab plane and 2.92 along c, with a root mean square of 2.74. On their own k-mesh, these sums have 0.23 states per eV and atom at the Fermi level.", "The resistivity times λ is 41.2 × 10⁻¹⁶ Ω m² in the ab plane and 34.2 along c, with a harmonic mean of 38.6."]}, "run_times": {"this_property": ["r²SCAN+rVV10 single point with band energies, 3 runs (10 atoms, 180 k-points): from 17 s (bands at 50 k-points) to 48 s (bands at 320 k-points) on 16 vCPUs (AMD EPYC), summing to 88 s.", "BoltzTraP2, band interpolation and Boltzmann transport, 2 runs (10 atoms, 5 bands): 4 s (50 irreducible k-points) and 4 s (112 irreducible k-points) on 4 vCPUs (AMD EPYC).", "Together these used 24 vCPU-minutes."]}}